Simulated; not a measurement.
{"formula": "C18H34B2FeN2", "space_group": "P-1", "property": "orbital make-up of the electronic states", "method": {"name": "r²SCAN+rVV10, with Löwdin's projections of the states", "program": "our DFT code", "known_error": "In our tests on 61 crystals, our DFT code and VASP agreed within 0.05 eV on a centre and 1 point on a share nine times in ten, but another choice of orbitals often changes a share by 10 to 60% of itself, and typically moves a centre by 0.1 eV, or by 0.3 for an early metal's d and 0.7 for a metal's p."}, "notes": ["Our DFT code projects the states on free atoms' orbitals, made orthogonal by Löwdin's method, and our own script averages over energy, so counts and shares are approximate.", "A shell's centre is the mean energy of the middle 80% of its filled states, over all its element's atoms, and its marks are the means around their 10% and 90% points. Its count includes its share of the bonds, so a formally empty shell has one too.", "Energies are from the valence-band top, and states are counted down to −12 eV. A shell may have gaps between its marks, so its centre is a mean and needn't be a level. Weight in a distant band can pull a mark far out, and the centre too.", "The shares of the highest filled and the lowest empty state are means over any states that are degenerate with them. Those within 0.3 eV can differ, since a flatter band nearby can outweigh that state.", "The rest of the states lies in shells that aren't named, such as most elements' outer s, or in no orbital, as between the atoms. Most metals' empty p shells aren't projected on, so their neighbours' counts and shares take in part of that weight.", "The remaining notes are on the crystal's structure and ground state.", "In a crystal of molecules, the gap in r²SCAN+rVV10 was typically 35 to 45% narrower than by G₀W₀ in our tests."], "caution": "Some of these results are doubtful; see the notes after them.", "values": {"filled_shells": {"N 2p": {"electrons_per_atom": 3.0, "centre_eV": -6.94, "lower_mark_eV": -10.2, "upper_mark_eV": -3.7}, "H 1s": {"electrons_per_atom": 0.7, "centre_eV": -6.25, "lower_mark_eV": -9.9, "upper_mark_eV": -3.3}, "Fe 3d": {"electrons_per_atom": 6.7, "centre_eV": -0.59, "lower_mark_eV": -3.7, "upper_mark_eV": 0.0}, "B 2p": {"electrons_per_atom": 2.2, "centre_eV": -3.52, "lower_mark_eV": -7.2, "upper_mark_eV": -2.6}, "C 2p": {"electrons_per_atom": 3.0, "centre_eV": -5.85, "lower_mark_eV": -9.2, "upper_mark_eV": -2.4}}, "shares_within_0.3_eV_of_the_valence_band_top_percent": {"Fe 3d": 81, "C 2p": 17, "the rest": 1}, "shares_within_0.3_eV_of_the_conduction_band_bottom_percent": {"Fe 3d": 52, "C 2p": 36, "H 1s": 4, "B 2p": 1, "the rest": 7}, "shares_of_the_highest_filled_state_percent": {"Fe 3d": 82, "C 2p": 16, "N 2p": 1, "the rest": 1}, "shares_of_the_lowest_empty_state_percent": {"Fe 3d": 46, "C 2p": 29, "H 1s": 9, "B 2p": 1, "the rest": 14}}, "structure": {"cell": {"a": 5.746, "b": 9.312, "c": 9.466, "alpha": 112.3, "beta": 98.38, "gamma": 93.77}, "sites": [["N", "2i", 0.2078, 0.2759, 0.5347], ["H", "2i", 0.0433, 0.7175, 0.3188], ["H", "2i", 0.0272, 0.301, 1.0068], ["H", "2i", 0.0912, 0.606, 0.4354], ["H", "2i", 0.1533, 0.8135, 0.5229], ["H", "2i", 0.117, 0.3567, 0.3356], ["H", "2i", 0.2009, 0.0358, 0.4792], ["H", "2i", 0.2401, 0.4839, 0.8538], ["H", "2i", 0.2821, 0.5176, 0.6064], ["H", "2i", 0.3154, 0.8616, 0.8054], ["H", "2i", 0.3293, 0.9181, 0.1919], ["H", "2i", 0.2859, 0.1527, 0.6816], ["H", "2i", 0.413, 0.2516, 0.3398], ["H", "2i", 0.4266, 0.162, 1.0045], ["H", "2i", 0.4911, 0.3822, 0.8402], ["H", "2i", 0.487, 0.1458, 0.5521], ["H", "2i", 0.5208, 0.5797, 0.8636], ["H", "2i", 0.4686, 0.5824, 0.4074], ["Fe", "1a", 0, 0, 0], ["B", "2i", 0.2043, 0.2463, 0.3507], ["C", "2i", 0.0364, 0.7146, 0.4324], ["C", "2i", 0.0432, 0.1816, 0.934], ["C", "2i", 0.055, 0.082, 0.2379], ["C", "2i", 0.1447, 0.9349, 0.1711], ["C", "2i", 0.1938, 0.9482, 0.8285], ["C", "2i", 0.2543, 0.1084, 0.9337], ["C", "2i", 0.3019, 0.1442, 0.5655], ["C", "2i", 0.3635, 0.4266, 0.6339], ["C", "2i", 0.404, 0.4686, 0.8074]], "relaxed_in": "r²SCAN+rVV10", "starting_structure": "a measured one from the Crystallography Open Database"}, "ground_state": {"method": "r²SCAN+rVV10", "program": "our DFT code", "energy_above_hull_meV_per_atom": 188, "magnetic_order": "none"}, "notes_on_the_results": {"notes": ["What a shell has below the lowest energy that is counted, as in the 2s bands of N, O and F, is left out, so its count can be short. That limit may run through a band here, so the marks and centres of N 2p may depend on it.", "The remaining notes are on the crystal's structure and ground state.", "Its volume ends 6% smaller than in the measured structure from which it began. The calculation leaves out thermal and zero-point expansion."]}, "run_times": {"this_property": ["Our DFT code, r²SCAN+rVV10 single point with density of states (57 atoms, 45 k-points, 490-point k-mesh for the density of states): 3.0 min on 16 vCPUs (Intel Xeon)."]}}